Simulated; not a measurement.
{"formula": "CoPd3O6", "space_group": "Cmmm", "property": "refractive index and optical absorption", "method": {"name": "r²SCAN+U by independent particles, moved to HSE06's gap, without excitons, local fields, phonons or spin–orbit coupling", "program": "dft", "known_error": "We have no test on magnets, and in our tests on 54 other crystals with direct gaps over 1.2 eV, it missed the refractive index measured below the gap by 3% on average."}, "notes": ["HSE06 can hold up moments and open a false gap in a compound that is really a metal, as many with one d electron or a mixed valence are.", "The onsets share the error of HSE06's gap. In our tests on 44 magnetic insulators of 3d metals, HSE06 missed the measured gap, mostly an edge of absorption, by 0.7 eV on average, and was usually too wide.", "The remaining notes are on the crystal's structure and ground state.", "In our tests on oxides, the gap in r²SCAN with a U missed measured ones by 0.5 eV on average, and was about as often too wide as too narrow.", "r²SCAN+U can choose the wrong magnetic order, or give one to a crystal that really has none."], "caution": "Some of these results are doubtful; see the notes after them.", "structure": {"cell": {"a": 7.064, "b": 9.897, "c": 3.129}, "sites": [["Co", "2a", 0, 0, 0], ["Pd", "2b", 0.5, 0, 0], ["Pd", "4f", 0.25, 0.25, 0.5], ["O", "4j", 0, 0.1492, 0.5], ["O", "8p", 0.211, 0.3733, 0]], "relaxed_in": "r²SCAN+U (U = 2.3 eV on Co)", "starting_structure": "a calculated one from the Open Quantum Materials Database"}, "values": {"refractive_index_at_long_wavelengths": 3.33, "electronic_permittivity": 11.1, "refractive_index_at_589_nm": 3.98, "refractive_index_at_589_nm_by_polarisation": {"along a": 3.96, "along b": 4.13, "along c": 3.96}, "birefringence_at_long_wavelengths": 0.262, "birefringence_at_589_nm": 0.176, "abbe_number": null, "onset_of_direct_absorption_at_1_per_μm_eV": 1.4, "onset_above_band_gap_eV": 0.13, "onset_of_direct_absorption_at_10_per_μm_eV": 1.88, "direct_absorption_at_589_nm_per_μm": 12, "efficiency_of_an_ideal_solar_cell_0.5_μm_thick_by_direct_absorption_percent": 28.9}, "ground_state": {"method": "r²SCAN+U", "program": "dft", "energy_above_hull_meV_per_atom": 0, "magnetic_order": "antiferromagnetic"}, "notes_on_the_results": {"notes": ["Every transition is moved up by 0.82 eV, which makes the least direct gap 1.29 eV, as in HSE06. The band gap in HSE06 is 1.27 eV, and without phonons nothing is absorbed between the two.", "The transition across r²SCAN+U's least direct gap is forbidden or nearly so: its Kane energy 2|p|²/m is under 0.01 eV. The first transition at that point whose mean Kane energy is 1 eV or more lies 2.50 eV higher.", "Some polarisation reaches 1 per μm at 1.35 eV, and at 1.81 eV all of them do, a spread of 0.46 eV. By axis, it is first reached at 1.42 eV along a, 1.81 eV along b and 1.35 eV along c.", "Up to 8 eV, the mean ε₂, smoothed by 0.1 eV, has a peak of 16 at 2.9 eV.", "Light of 589 nm lies above the direct gap, so the index there is the real part of a complex one, which we haven't tested and which can change fast with the wavelength. The mean index rises by 0.0354 from 656 to 486 nm, for an Abbe number of 84.6, which doesn't count, since the crystal absorbs at or near those wavelengths.", "Sunlight (AM1.5G) offers 36.8 mA/cm² above the band gap of 1.27 eV, of which a film 500 nm thick on a mirror, with no reflection at its front, absorbs 32.4. With only the radiative loss of a perfect absorber with that gap, a film's efficiency would be 28.9%. That is as uncertain as the absorption near the edge.", "The shift exceeds the gap that it corrects, so the strength of the absorption near the edge is uncertain. Where that absorption is strong, the index is uncertain too, even at long wavelengths. In a magnet one shift for all transitions is crude, and those within an ion's own shell, which colour many such crystals, are missing."]}, "run_times": {"this_property": ["HSE06 single point with band energies (20 atoms, 45 k-points, bands at 6 k-points, spin-polarised): 57 s on 16 vCPUs (AMD EPYC).", "r²SCAN+U single point with independent-particle optics (20 atoms, 180 k-points, 90-point k-mesh for the optics, 199 bands, k·p interpolation between the k-points, spin-polarised): 83 s on 16 vCPUs (AMD EPYC).", "r²SCAN+U single point with independent-particle optics (20 atoms, 180 k-points, 1 k-point for the optics, 63 empty bands, spin-polarised): 26 s on 16 vCPUs (AMD EPYC).", "Together these used 44 vCPU-minutes."]}}